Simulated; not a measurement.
{"formula": "Ba4AgAuO6", "space_group": "Cmcm", "property": "point defect", "of": {"defect": "Ag on Ba's site", "site": ["Ba", "8e", 0.3536, 0, 0]}, "method": {"name": "HSE06 supercell at one k-point, with the atoms held where r²SCAN left them after a search in PBEsol, and corrected for its size", "program": "VASP 6.6.1, with our DFT code for the band gap and the permittivities, and pydefect 0.10.1 for the correction"}, "notes": ["VASP then ran HSE06 on six of the defect's structures and on the perfect cell, with the atoms held. Those are the states that were stable in r²SCAN or might become so, with any other spin that lay lowest in PBEsol but that neither of the two could hold, and the hybrid hasn't tested any other charge. The valence-band top is the perfect cell's highest level, moved by r²SCAN's step from its k-point to the true top, and the gap of 3.1 eV is HSE06's by our DFT code. These values leave out spin–orbit coupling, which hardly changes the ground state's gap.", "Where Ag has a partly filled d or f shell, its levels are less sure, since its structures and spins come from semilocal functionals, and a hybrid too can misplace such a shell.", "Only the nearest neighbours are listed, so longer bonds may be left out.", "The remaining notes are on the crystal's structure and ground state.", "r²SCAN puts Cu's and Ag's filled d levels too high, so such a compound's gap is typically 0.8 to 1.5 eV too narrow, and can close."], "caution": "Some of these results are doubtful; see the notes after them.", "values": {"host_band_gap_eV": 3.06, "stable_charges": [0, -1, -3], "transition_levels": [{"charges": "0/-1", "above_valence_band_eV": 0.34, "below_conduction_band_eV": 2.72}, {"charges": "-1/-3", "above_valence_band_eV": 2.21, "below_conduction_band_eV": 0.85}]}, "structure": {"cell": {"a": 13.258, "b": 5.807, "c": 11.431}, "sites": [["Ag", "4c", 0, 0.4052, 0.25], ["Ba", "8e", 0.3536, 0, 0], ["Ba", "8g", 0.1457, 0.9338, 0.25], ["Au", "4a", 0, 0, 0], ["O", "8e", 0.1538, 0, 0], ["O", "8f", 0, 0.27, 0.6089], ["O", "8g", 0.1598, 0.4022, 0.25]], "relaxed_in": "r²SCAN", "starting_structure": "a measured one from the Crystallography Open Database"}, "ground_state": {"method": "r²SCAN", "program": "our DFT code", "energy_above_hull_meV_per_atom": 0, "magnetic_order": "none"}, "notes_on_the_results": {"notes": ["Charges from +1 to −3 were calculated, in a supercell of 72 atoms whose images lie 10.9 Å apart. There, at one mean-value k-point, away from Γ, VASP relaxed 20 defect structures with PBEsol, and then, with r²SCAN, the best at each charge that the defect held. A relaxation stops, often at its first step in the second functional, once it is predicted to gain under 4 meV more in the first or 8 meV in the second, and that gain is counted. One that runs out of steps may have up to 50 meV left. The size correction (after Kumagai and Oba) uses a static permittivity of 12 to 20 by axis. Of two sites it is on the one that is lowest at a charge of −1, by 0.08 eV in PBEsol. Its other charges were started only there, and on another site its levels may differ.", "As the Fermi level rises through the gap, the defect's charge goes from 0 to −1, then −3. (0/−1) lies 0.34 eV above the valence-band top and 2.72 eV below the conduction-band bottom. (−1/−3) lies 2.21 eV above the valence-band top and 0.85 eV below the conduction-band bottom. It takes more than one electron at once (negative U), and there the charge −2 lies 0.27 eV higher. No positive state was found to be stable in the gap (though the crossing (+1/0) lies only 0.20 eV inside the valence band).", "Counting from the valence-band top, the study from r²SCAN's energies, in the same gap, has (+1/0) at 0.20 eV; (0/−1) at 0.66 eV; (−1/−3) at 2.27 eV.", "At a charge of −1, it has 4 O at 2.43 to 2.70 Å and 1 Ag at 2.86 Å, where Ba had 7 O at 2.65 to 2.92 Å (of which 3 O are now 3.18 to 3.85 Å away), and lies 0.8 Å off the site. At a charge of 0, with one unpaired electron and 80% of the atoms' spin on one Ag and three O, it has 4 O at 2.22 to 2.45 Å, where Ba had 7 O at 2.65 to 2.92 Å (of which 3 O are now 3.27 to 3.97 Å away), and lies 0.9 Å off the site. At a charge of −3, it has 4 O at 2.05 to 3.00 Å, where Ba had 7 O at 2.65 to 2.92 Å (of which 3 O are now 3.29 to 3.69 Å away), and lies 0.6 Å off the site, and one O atom has moved 0.8 Å towards the defect's site.", "In the study in r²SCAN, the last electron at a charge of −3 is bound hardly more deeply, if at all, than one that traps itself in the perfect crystal, which gains 0.78 eV with its self-interaction avoided. So it may belong or pass to the host, and that charge may not be stable. HSE06 often makes so wide a gap too narrow, by a few tenths of an eV or, in the widest, by over 2 eV, so levels may lie further from one edge or both than is given, and one just inside the true gap may be missed."], "on_the_method": {"known_error": "This sort of defect wasn't checked systematically, but donors' levels deeper than 0.1 eV were 0.3 eV from measured ones on average, and anion vacancies' 0.5 eV."}}, "run_times": {"this_property": ["Our DFT code, r²SCAN single point (24 atoms, 24 k-points): 23 s on 4 vCPUs (AMD EPYC).", "Our DFT code, HSE06 single point with band energies (24 atoms, 24 k-points, bands at 5 k-points): 4.9 min on 16 vCPUs (AMD EPYC).", "Our DFT code, r²SCAN single point with band energies (24 atoms, 75 k-points, bands at 4 k-points): 11 s on 16 vCPUs (AMD EPYC).", "Our DFT code, r²SCAN DFPT Γ-point phonons, permittivity and Born charges with their ground state (24 atoms, 40 k-points, further k-points of its own for the field's response): 8.4 min on 16 vCPUs (Intel Xeon).", "pydefect, finite-size charge corrections, 31 runs: 2 to 6 s each on 4 vCPUs (AMD EPYC), summing to 95 s.", "Its runs, timed or not, include those on the perfect crystal, and the semilocal search for the defect's structures."]}}